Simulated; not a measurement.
{"formula": "Bi4Ti3O12", "space_group": "Pc", "property": "point defect", "of": {"defect": "Pb on Bi's site", "site": ["Bi", "2a", 0.4459, 0.2464, 0.7437]}, "method": {"name": "r²SCAN supercell at one k-point, searched from several starting structures in PBEsol, relaxed in VASP, given its energies by single points in our DFT code, corrected for its size, and set against HSE06's band edges", "program": "VASP 6.6.1 for the supercells' structures, with our DFT code for their energies, our DFT code for the band edges and the permittivity, and pydefect 0.10.1 for the correction", "known_error": "Twenty-four acceptors' levels were 0.26 eV from measured ones on average, and mostly too deep; formation energies were 0.5 eV off for Schottky and Frenkel pairs, nearly all in halides, and a like calculation of neutral oxygen vacancies was 0.8 eV off. All those tests but the oxygen vacancies' had VASP's energies for the supercells, and not our DFT code's. The cells weren't relaxed again in our DFT code, which would usually change the energies only slightly. A capture's relaxation and emission peak are more sensitive to that."}, "notes": ["Spin–orbit coupling is left out, and could move a level in the 6p shell of Pb by half an eV or more, though hardly one in its 6s shell.", "Only the nearest neighbours are listed, so longer bonds may be left out. In such a compound of Bi and Ti, HSE06's gap may be too wide as well as too narrow, and the levels' depths err with it. The edges' error also passes into the formation energies of charged states, and of those with a shallow or localised carrier.", "The remaining notes are on the crystal's structure and ground state.", "With spin–orbit coupling a gap in r²SCAN is usually too narrow, so it needn't be nearer the real one than the gap without."], "caution": "The crystal's structure or ground state is in some doubt; see the notes after the results.", "values": {"host_band_gap_eV": 3.83, "stable_charges": [1, -1], "transition_levels": [{"charges": "+1/-1", "above_valence_band_eV": 1.12, "below_conduction_band_eV": 2.71}], "formation_energy_with_fermi_level_at_valence_band_top_eV": {"+1": -0.32, "0": 1.05, "-1": 1.93}, "formation_energy_with_fermi_level_in_mid_gap_eV": 0.01, "growth_for_these_energies": {"favours_the_defect": "most", "chemical_potentials_from_elements_at_0_K_eV": {"Pb": -1.43, "Bi": -1.58}, "in_equilibrium_with": ["O₂ gas at 1000 K and 1 bar", "solid Bi₁₂TiO₂₀ from the Materials Project", "solid PbTiO₃ from the Materials Project"]}, "capture_of_a_carrier": {"charge_before": 0, "captures": "electron", "zero_phonon_line_eV": 2.96, "relaxation_energy_eV": 0.86, "mean_phonon_energy_meV": 57, "huang_rhys_factor": null, "classical_barrier_to_nonradiative_capture_eV": null, "emission_peak_if_radiative_eV": 2.1, "emission_width_at_300_K_eV": 0.58}}, "structure": {"cell": {"a": 16.789, "b": 5.41, "c": 5.464, "beta": 99.33}, "sites": [["Bi", "2a", 0, 0.227, 0], ["Bi", "2a", 0.154, 0.2712, 0.5815], ["Bi", "2a", 0.4459, 0.2464, 0.7437], ["Bi", "2a", 0.7114, 0.25, 0.8803], ["Ti", "2a", 0.3225, 0.2508, 0.2317], ["Ti", "2a", 0.5814, 0.2524, 0.3573], ["Ti", "2a", 0.8346, 0.252, 0.49], ["O", "2a", 0.0782, 0.4896, 0.8176], ["O", "2a", 0.0784, 0.01, 0.3177], ["O", "2a", 0.2183, 0.3041, 0.1861], ["O", "2a", 0.3347, 0.0352, 0.5378], ["O", "2a", 0.3584, 0.4838, 1.0006], ["O", "2a", 0.4656, 0.1856, 0.348], ["O", "2a", 0.5661, 0.4633, 0.6677], ["O", "2a", 0.6004, 0.0267, 0.1244], ["O", "2a", 0.6983, 0.3229, 0.4671], ["O", "2a", 0.8001, 0.0282, 0.2177], ["O", "2a", 0.8276, 0.4515, 0.8026], ["O", "2a", 0.9397, 0.191, 0.5527]], "relaxed_in": "r²SCAN", "starting_structure": "a calculated one from the Materials Project"}, "ground_state": {"method": "r²SCAN", "program": "our DFT code", "energy_above_hull_meV_per_atom": 0, "magnetic_order": "none"}, "notes_on_the_results": {"notes": ["Charges from +1 to −1 were calculated, in a supercell of 152 atoms whose images lie 10.9 Å apart. There, at one mean-value k-point, away from Γ, VASP relaxed eleven defect structures with PBEsol, and then, with r²SCAN, the best at each charge that the defect held. A relaxation stops, often at its first step in the second functional, once it is predicted to gain under 4 meV more in the first or 8 meV in the second, and that gain is counted. One that runs out of steps may have up to 50 meV left. The size correction (after Kumagai and Oba) uses a static permittivity of 51 to 102 by axis. Of three sites it is on the one that is lowest at a charge of −1, by 0.14 and 0.16 eV in PBEsol. Its other charges were started only there, and on another site its levels may differ. Of the four sites that Bi has, only three were calculated.", "Aligned by the mean electrostatic potential, HSE06's valence-band top lies 0.55 eV below r²SCAN's, and its conduction-band bottom 0.50 eV above r²SCAN's, whose gap is 2.77 eV with the supercell's settings. These values leave out spin–orbit coupling, which narrows the ground state's gap by 0.13 eV. Unless it is said below, a deep level stays put while those edges move, so its depth changes by that edge's shift.", "The formation energies and levels are from single points in our DFT code with r²SCAN, at the same k-point, on the structures that VASP relaxed: the perfect cell's and the defect's at charges of +1, 0 and −1, and also as the trapped hole distorts it. The elements' energies are our DFT code's too, as the chemical potentials are. The structures, the spins, the orbitals that decide which states count and the relaxation that follows a capture are VASP's. So are r²SCAN's own gap and band edges above, and the energy by which the perfect crystal traps a carrier, which therefore compares only roughly with the energies here.", "The level (+1/−1) takes more than one electron at once (negative U), and there the charge 0 lies 0.25 eV higher.", "At a charge of −1, it has 7 O at 2.51 to 3.03 Å, where Bi had 7 O at 2.26 to 3.06 Å. At a charge of +1, it has 6 O at 2.18 to 2.29 Å, where Bi had 6 O at 2.26 to 2.54 Å.", "At a charge of 0 the defect can capture an electron from the conduction-band bottom, which frees 2.96 eV. The atoms then move, by 3.0 amu^½ Å in mass-weighted distance, and give 0.86 eV to phonons, so the emission peaks at 2.10 eV. Of that relaxation, 0.22 eV is the correction for the cell's size, mostly for the ions' polarisation beyond it. The motion and its forces are only those within the cell. By the forces that set off that motion, the phonons' mean energy is 57 meV. That makes the band 0.52 eV wide at half its height in the cold, and 0.58 eV at 300 K. The classical barrier to capture and the Huang–Rhys factor are too sensitive to the small forces that were left on the initial structure to be given. Any error in HSE06's gap passes into these energies. This capture is at the level (0/−1), 0.87 eV above the valence-band top and 2.96 eV below the conduction-band bottom. That isn't among the levels above, since the state at a charge of 0 misses being stable by 0.25 eV where it comes nearest. In that state, with one unpaired electron and 68% of the atoms' spin on one Pb and three O, it has 6 O at 2.36 to 2.43 Å, where Bi had 6 O at 2.26 to 2.54 Å. Stiff modes rule the phonons' mean energy, so a Huang–Rhys factor made from it would be a lower bound. The electron is taken from its band's edge, though by this method it first traps itself in this crystal, by 0.25 eV, which would lower the zero-phonon line by as much. In our tests in GaN, this method's emission peaks were 0.15 to 0.9 eV too low.", "O₂ is taken as no richer than at 1000 K and 1 bar, and all else is at 0 K. With the Fermi level less than 0.32 eV above the valence-band top, or less than 1.91 eV below the conduction-band bottom, its energy is below zero, so it would form until it had pushed the Fermi level back.", "The remaining notes are on the crystal's structure and ground state.", "The ground state's band edges weren't searched for again with spin–orbit coupling, so its gap with that may be too wide.", "Without spin–orbit coupling, a wide gap in r²SCAN of an oxide of Bi is typically within about 10% of the measured edge of absorption."]}, "run_times": {"this_property": ["Our DFT code, r²SCAN single point, 6 runs: from 41 s (38 atoms, 24 k-points) to 7.8 min (152 atoms, 1 k-point, spin-polarised) on 4 vCPUs, summing to 20 min.", "Our DFT code, HSE06 single point with band energies (38 atoms, 30 k-points, bands at 4 k-points): 5.2 min on 32 vCPUs (AMD EPYC).", "Our DFT code, r²SCAN single point with band energies (38 atoms, 50 k-points, bands at 4 k-points): 23 s on 16 vCPUs (AMD EPYC).", "Our DFT code, r²SCAN single point with band energies (38 atoms, 50 k-points, bands at 14 k-points): 3.5 min on 4 vCPUs (Intel Xeon).", "Our DFT code, r²SCAN DFPT Γ-point phonons, permittivity and Born charges with their ground state (38 atoms, 40 k-points, further k-points of its own for the field's response): 6.8 min on 16 vCPUs (AMD EPYC).", "Our DFT code, r²SCAN DFPT Γ-point phonons with their ground state (38 atoms, 120 k-points): 25 min on 16 vCPUs (AMD EPYC).", "pydefect, finite-size charge corrections, 20 runs: 2 to 6 s each on 4 vCPUs, summing to 75 s.", "Its runs, timed or not, include those on the perfect crystal, and any on an element, but not those behind its hull of competing phases."]}}